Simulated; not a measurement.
{"formula": "Y2AgAuSe4", "space_group": "P-6m2", "property": "electric field gradients and quadrupole couplings", "method": {"name": "r²SCAN+rVV10", "program": "dft", "known_error": "These runs use's own PAW data, which differ from the ground state's."}, "notes": ["The gradients are for atoms at rest. Vzz is the tensor's principal value of largest size. A coupling is the size of eQVzz/h, for the isotope's tabulated quadrupole moment Q (Stone, IAEA, INDC(NDS)-0833, 2021). A site's number counts its element's sites in the structure's order.", "Spin–orbit coupling is left out, which can move the gradients at and beside Au. In our tests it moved some heavy elements' by next to nothing, and Bi's in Bi₂Se₃ by over half.", "The remaining notes are on the crystal's structure and ground state.", "r²SCAN+rVV10 puts Cu's and Ag's filled d levels too high, so such a compound's gap is typically 0.6 to 1.1 eV too narrow, and can close.", "With spin–orbit coupling a gap in r²SCAN+rVV10 is usually too narrow, so it needn't be nearer the real one than the gap without."], "structure": {"cell": {"a": 4.192, "c": 15.698}, "sites": [["Ag", "1a", 0, 0, 0], ["Y", "2h", "1/3", "2/3", 0.2522], ["Au", "1f", "2/3", "1/3", 0.5], ["Se", "2g", 0, 0, 0.1561], ["Se", "2i", "2/3", "1/3", 0.3474]], "relaxed_in": "r²SCAN+rVV10", "starting_structure": "a calculated one from the Open Quantum Materials Database"}, "values": {"sites": {"Ag": {"Vzz_1e21_V_per_m2": -19.4, "asymmetry": 0.0}, "Y": {"Vzz_1e21_V_per_m2": 0.96, "asymmetry": 0.0}, "Au": {"Vzz_1e21_V_per_m2": -41.1, "asymmetry": 0.0, "Vzz_axis": "along c (towards a neighbouring Se)", "isotope": "197Au", "quadrupole_coupling_size_MHz": 544, "highest_NQR_line_MHz": 272}, "Se1": {"Vzz_1e21_V_per_m2": 11.6, "asymmetry": 0.0}, "Se2": {"Vzz_1e21_V_per_m2": 16.2, "asymmetry": 0.0}}}, "ground_state": {"method": "r²SCAN+rVV10", "program": "dft", "energy_above_hull_meV_per_atom": 136, "magnetic_order": "none"}, "notes_on_the_results": {"notes": ["By Löwdin's projections in the DFT code, Au's d orbitals hold 9.75 electrons, and dxy + dx²−y² − (dxz + dyz)/2 − dz² is +0.22, with z along the axis of Vzz. These counts move charge from anions to cations, so they compare only between sites with like neighbours, and to about 0.03 electron. A positive imbalance makes Vzz more positive, but uneven p orbitals, which aren't counted, often outweigh it.", "The gradient at Au is less sure than the known error says. Those of linear gold(I) were 11 to 38% too small, and those of square-planar gold(III) up to 1.9 mm/s off, most of all where the measured one is near zero."]}, "run_times": {"this_property": ["r²SCAN+rVV10 single point with electric field gradients (8 atoms, 243 k-points): 24 s on 4 vCPUs (Intel Xeon).", "r²SCAN+rVV10 single point (8 atoms, 243 k-points): 27 s on 4 vCPUs (AMD EPYC).", "Together these used 3.4 vCPU-minutes."]}}